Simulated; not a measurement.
{"formula": "TaPd3Au", "space_group": "C2/m", "property": "optical response and colour of a metal", "method": {"name": "r²SCAN", "program": "dft", "known_error": "In our tests on 21 metals, its reflectance near 633 nm missed the measured one by 4 percentage points in the median, but by 19 to 28 in copper, TiN and AuAl₂, and in an earlier test by 38 in VN."}, "notes": ["The spectrum is that of independent particles, without local fields or spin–orbit coupling. The free electrons' damping isn't calculated, but taken as 0.1 eV. The transitions between bands are smeared by 0.1 eV, and their lifetimes, which would smooth peaks and dips, are left out.", "A reflectance is a flat surface's at normal incidence, and the colour is that of its mirror reflection in daylight. They and ε are means over polarisations. The film is free-standing and has that mean ε, and the sunlight is AM1.5G. The sphere is far smaller than the wavelength, and a value for a range is a mean over photon energy.", "r²SCAN puts the filled d bands of Au too high, so any transitions from them begin too low, in a true metal by some tenths of an eV.", "The lowest plasmon is taken as the first energy at which ε₁ rises through zero with an ε₂ under 2, or under 5 if that zero is sharp. The strongest peak of energy loss can lie far higher. Over 8 eV ε₁ often grazes zero, so the plasmon can be many eV wide, and another zero could have counted. Its energy hasn't been tested against measurement."], "structure": {"cell": {"a": 13.611, "b": 4.628, "c": 5.506, "beta": 112.5}, "sites": [["Ta", "4i", 0.1852, 0, 0.1723], ["Pd", "4i", 0.0013, 0, 0.7547], ["Pd", "4i", 0.1928, 0, 0.6867], ["Pd", "4i", 0.3784, 0, 0.124], ["Au", "4i", 0.3861, 0, 0.6269]], "relaxed_in": "r²SCAN", "starting_structure": "a calculated one from the Alexandria database"}, "values": {"unscreened_plasma_energy_of_free_electrons_eV": 3.29, "least_unscreened_plasma_energy_over_polarisations_eV": 2.42, "polarisation_of_plasmon_and_onset": "in the direction in which the crystal conducts best", "lowest_plasmon_eV": 10.02, "interband_onset_eV": null, "reflectance_percent": {"450 nm": 54, "550 nm": 56, "633 nm": 57, "650 nm": 56}, "permittivity_at_633_nm": {"ε1": 7.9, "ε2": 30}, "interband_ε2": {"0.5 eV": 56, "0.75 eV": 44, "1 eV": 32, "1.25 eV": 27, "1.5 eV": 30, "2 eV": 29, "3 eV": 21, "5 eV": 8.8}, "colour_CIELAB": {"L*": 80, "a*": 0, "b*": 2, "C*": 2}, "sunlight_absorbed_by_an_opaque_piece_percent": 43, "daylight_through_a_10_nm_film_percent": 16, "width_of_hyperbolic_range_eV": 0.0, "absorption_of_a_small_sphere_in_water_um2_per_um3": {"400 to 700 nm": 10, "700 to 1350 nm": 4.1}, "mean_interband_ε2_from_800_to_2500_nm": 36}, "ground_state": {"method": "r²SCAN", "program": "dft", "energy_above_hull_meV_per_atom": 80, "magnetic_order": "none"}, "notes_on_the_results": {"notes": ["The free electrons' plasma energy is 3.29 eV (4.1 at 4° from c, 3.2 along b and 2.4 nearly perpendicular to the bc plane). The plasmon is given for light polarised in the direction in which the crystal conducts best. That polarisation's ε₁ first rises through zero at 0.68 eV, but with an ε₂ of 48 that is too damped to count as a plasmon. The lowest zero that is sharp, or has little loss, is the plasmon at 10.02 eV.", "For light polarised in the direction in which the crystal conducts best, the ε₂ of the transitions between bands is already over 1 at 0.3 eV, the lowest energy that is looked at, so no onset is given. A clear window, in which it stays under 1 just above the plasmon, is looked for only where the plasmon lies under 5 eV.", "At 633 nm, depending on the polarisation, the reflectance runs from 53 to 58%, a contrast of 5 points.", "The absorption of a small sphere of it in water has no strong, clear peak between 0.5 and 5 eV, but rises to 58 μm² per μm³ by 5 eV. The sphere's plasmon needs ε₁ near −3.5 and a small ε₂.", "From 2.42 eV to 3.27 eV, ε₁ is negative for one polarisation and positive for another, and that is the widest of several such stretches. But to count as hyperbolic it has to be larger in size than ε₂ in both, and no such range is 0.05 eV wide. Within that stretch it comes nearest at 2.88 eV, where ε is −5.0 + 20i at 3° from c and 5.8 + 23i nearly perpendicular to the bc plane."]}, "run_times": {"this_property": ["r²SCAN single point with independent-particle optics (10 atoms, 384 k-points, 177 bands, k·p interpolation between the k-points): 94 s on 16 vCPUs (Intel Xeon)."]}}